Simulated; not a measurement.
{"formula": "LaIrSi", "space_group": "P2_13", "property": "plasma frequency and Fermi velocity", "method": {"name": "r²SCAN", "program": "The DFT code and BoltzTraP2 26.3.1", "known_error": "In our tests on 28 metals, its plasma frequencies missed the measured ones by 13% in the median and were mostly too high, most of all in the magnets Fe and FeSn, at 1.7 and 2.6 times the measured."}, "notes": ["BoltzTraP2 interpolated the bands from 60 irreducible k-points. The sums over the Fermi surface are at 300 K, without spin–orbit coupling. The plasma frequency is Drude's, unscreened. All electrons are taken to have one mean free path λ, which isn't calculated. Correlations that make electrons heavier are left out."], "caution": "The crystal's structure or ground state is in some doubt; see the notes after the results.", "values": {"plasma_frequency_eV": 2.52, "rms_fermi_velocity_1e5_m_per_s": 4.23, "resistivity_times_mean_free_path_1e-16_ohm_m2": 33.8}, "structure": {"cell": {"a": 6.412}, "sites": [["La", "4a", 0.1114, 0.1114, 0.1114], ["Ir", "4a", 0.8247, 0.8247, 0.8247], ["Si", "4a", 0.4069, 0.4069, 0.4069]], "relaxed_in": "r²SCAN", "starting_structure": "a measured one from the Crystallography Open Database"}, "ground_state": {"method": "r²SCAN", "program": "dft", "energy_above_hull_meV_per_atom": 0, "magnetic_order": "none"}, "notes_on_the_results": {"notes": ["The remaining notes are on the crystal's structure and ground state.", "Learned potentials relaxed some other structures of this formula and put them higher, and DFT didn't calculate them, so one may still be lower."]}, "run_times": {"this_property": ["r²SCAN single point with band energies (12 atoms, 250 k-points, bands at 22 k-points): 15 s on 4 vCPUs (AMD EPYC).", "r²SCAN single point with band energies, 2 runs (12 atoms, 250 k-points): 9 s (bands at 60 k-points) and 47 s (bands at 320 k-points) on 16 vCPUs (AMD EPYC).", "BoltzTraP2, band interpolation and Boltzmann transport, 2 runs (12 atoms, 6 bands): 4 s (22 irreducible k-points) and 4 s (60 irreducible k-points) on 4 vCPUs (AMD EPYC).", "Together these used 16 vCPU-minutes."]}}